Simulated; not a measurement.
{"formula": "Ni3Pt4B2", "space_group": "C2/m", "property": "electric field gradients and quadrupole couplings", "method": {"name": "r²SCAN", "program": "our DFT code", "known_error": "These runs use's own PAW data, which differ from the ground state's."}, "notes": ["The gradients are for atoms at rest. Vzz is the tensor's principal value of largest size. A coupling is the size of eQVzz/h, for the isotope's tabulated quadrupole moment Q (Stone, IAEA, INDC(NDS)-0833, 2021). A site's number counts its element's sites in the structure's order.", "Spin–orbit coupling is left out, which can move the gradients at and beside Pt. In our tests it moved some heavy elements' by next to nothing, and Bi's in Bi₂Se₃ by over half."], "caution": "Some of these results are doubtful; see the notes after them.", "values": {"sites": {"Ni1": {"Vzz_1e21_V_per_m2": -4.45, "asymmetry": 0.15, "isotope": "61Ni", "quadrupole_coupling_size_MHz": 17.4, "highest_NQR_line_MHz": 8.76}, "Ni2": {"Vzz_1e21_V_per_m2": -2.51, "asymmetry": 0.11, "isotope": "61Ni", "quadrupole_coupling_size_MHz": 9.84, "highest_NQR_line_MHz": 4.93}, "Pt1": {"Vzz_1e21_V_per_m2": -8.72, "asymmetry": 0.71, "Vzz_axis": "at 42° to its shortest bond (to B)"}, "Pt2": {"Vzz_1e21_V_per_m2": 6.03, "asymmetry": 0.02, "Vzz_axis": "at 43° to its shortest bond (to B)"}, "B": {"Vzz_1e21_V_per_m2": 0.45, "asymmetry": 0.46, "isotope": "11B", "quadrupole_coupling_size_MHz": 0.445, "highest_NQR_line_MHz": 0.23}}}, "structure": {"cell": {"a": 13.075, "b": 2.774, "c": 6.825, "beta": 120.45}, "sites": [["Ni", "2a", 0, 0, 0], ["Ni", "4i", 0.084, 0, 0.4686], ["Pt", "4i", 0.2199, 0, 0.2716], ["Pt", "4i", 0.3945, 0, 0.1701], ["B", "4i", 0.4098, 0, 0.7329]], "relaxed_in": "r²SCAN", "starting_structure": "a calculated one from the Alexandria database"}, "ground_state": {"method": "r²SCAN", "program": "our DFT code", "energy_above_hull_meV_per_atom": 110, "magnetic_order": "none"}, "notes_on_the_results": {"notes": ["By Löwdin's projections in our DFT code, Pt1's d orbitals hold 8.89 electrons, and dxy + dx²−y² − (dxz + dyz)/2 − dz² is +0.16, with z along the axis of Vzz; Pt2's d orbitals hold 9.00 electrons, and dxy + dx²−y² − (dxz + dyz)/2 − dz² is −0.05, with z along the axis of Vzz. These counts move charge from anions to cations, so they compare only between sites with like neighbours, and to about 0.03 electron. A positive imbalance makes Vzz more positive, but uneven p orbitals, which aren't counted, often outweigh it.", "The gradient at Pt1 and Pt2 is what is left of large parts that cancel.", "The gradient at Ni1 and Ni2 is less sure than the known error says. In our repeats of gradients over 0.3 × 10²¹ V/m² that passed our other checks, our DFT code's and VASP's sizes differed by over a quarter at 17 of 48 sites of Ni, against 4% of the sites of most other elements.", "At Ni1, Ni2 and B, a coarser mesh of k-points may change the gradient by up to a quarter, or by 0.04 × 10²¹ V/m² where it is small.", "We haven't compared a gradient at Pt1 and Pt2 with measurement, so the known error doesn't cover it."]}, "run_times": {"this_property": ["Our DFT code, r²SCAN single point with electric field gradients (9 atoms, 3,600 k-points): 59 s on 16 vCPUs (Intel Xeon).", "Our DFT code, r²SCAN single point with electric field gradients on a coarser k-mesh as a check (9 atoms, 1,800 k-points): 2.2 min on 4 vCPUs (Intel Xeon).", "Our DFT code, r²SCAN single point (9 atoms, 864 k-points): 18 s on 16 vCPUs (AMD EPYC).", "Together these used 29 vCPU-minutes."]}}